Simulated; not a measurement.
{"material": "amorphous B₀.₆Hf₀.₄O₁.₇ on GaN", "family": "amorphous insulators on GaN and silicon carbide", "design": {"channel": "GaN", "host": "B", "guest": "Hf", "share": 0.4, "nitrogen": 0}, "what": "one periodic stack of amorphous B₀.₆Hf₀.₄O₁.₇ and GaN(0001), with two interfaces", "formula": "Ga120Hf17B26H18N120O82", "method": "Quenched from the melt with the learned potential PET-MAD, and partly relaxed in r²SCAN with the channel's inner planes held. The barriers use this stack's line-up, HSE06 edges for the channel, and dielectric-dependent PBE0 edges for the vibrating glass. The channel is two mirrored halves, whose backs are capped with hydrogen and face each other across a gap.", "check_against_measurements": {"summary": "Barriers for holes were compared with 18 photoemission values from three groups, mostly of simple oxides on GaN. A change of insulator within one group's values was 0.63 eV off, against 1.03 eV for predicting no change, but among the metal oxides alone it was hardly better than predicting no change. Barriers for electrons failed the same check (1.6 eV off, no better than no change), and oxynitrides, the interface's own dipole and the other properties are unchecked.", "properties": {"barrier for holes": {"bar": "missed, with an error in a change of 0.63 eV, where 0.5 was allowed and predicting no change gives 1.03", "least_change_taken_as_resolved": "0.65 eV"}}, "failed": {"barrier for electrons": "an error in a change of 1.63 eV, against a bar of 0.50 and 1.60 for predicting no change"}}, "known_limit": "Against 12 measured cases on GaN and SiC, ten of this method's conduction edges were within about 0.8 eV, as often high as low. MgO's was about 3 eV too low, and that of an oxide of Al and Ti 1.5 eV too high. So a change in the barrier for electrons between insulators was no better than predicting none.", "caveats": ["By our own rule, a cell is partly crystallised if its cations' strongest Bragg peak is over half a perfect crystal's. Glassy ones have 0.15 to 0.4 of it, and some lie between.", "The hybrid's gaps of these glasses can miss those of real films by about 2 eV either way. Silica's is 9.9 eV against a measured 8.9 (Afanas'ev and Stesmans, 2000), and MgO's barriers on GaN are 2.3 eV for holes and 0.1 for electrons, against a measured 1.2 and 2.8 (Supardan and colleagues, 2019)."], "quench_ps": 13.8, "partly_crystallised": false, "strongest_bragg_peak_of_the_cations": 0.162, "barriers_ev": {"electrons": 2.679, "holes": 2.052}, "r2scan_gap_at_one_k_point_ev": 2.412, "largest_force_left_ev_angstrom": 0.066, "structure_from_learned_potential": {"lattice_angstrom": [[9.567, 5.524, 0.0], [-9.567, 5.524, 0.0], [0.0, 0.0, 46.377]], "sites_fractional": [["Ga", 0.9983, 0.5005, 0.6019], ["Ga", 0.1674, 0.834, 0.6053], ["Ga", 0.9987, 0.9974, 0.6042], ["Ga", 0.1716, 0.3302, 0.6017], ["Ga", 0.3317, 0.663, 0.6045], ["Ga", 0.3325, 0.1696, 0.6053], ["Ga", 0.5044, 0.4996, 0.6054], ["Ga", 0.6649, 0.8335, 0.6039], ["Ga", 0.5041, 0.0045, 0.6064], ["Ga", 0.6649, 0.3277, 0.6055], ["Ga", 0.8358, 0.665, 0.605], ["Ga", 0.8379, 0.168, 0.6057], ["N", 0.1681, 0.6666, 0.5904], ["N", 0.3338, 0.0019, 0.5927], ["N", 0.1643, 0.1621, 0.5898], ["N", 0.3372, 0.4995, 0.5903], ["N", 0.4956, 0.8335, 0.5915], ["N", 0.5009, 0.333, 0.5911], ["N", 0.671, 0.6678, 0.5913], ["N", 0.8323, 0.0003, 0.5913], ["N", 0.6724, 0.1655, 0.5908], ["N", 0.8295, 0.4946, 0.5905], ["N", 0.0008, 0.833, 0.5906], ["N", 0.0046, 0.3353, 0.5912], ["Ga", 0.1675, 0.6673, 0.5487], ["Ga", 0.3335, 0.0003, 0.5499], ["Ga", 0.1665, 0.1654, 0.5483], ["Ga", 0.3347, 0.5006, 0.5486], ["Ga", 0.4992, 0.8339, 0.5493], ["Ga", 0.5002, 0.3334, 0.5493], ["Ga", 0.6675, 0.6666, 0.5492], ["Ga", 0.8332, 0.0004, 0.5492], ["Ga", 0.6675, 0.1665, 0.5493], ["Ga", 0.8318, 0.4989, 0.5487], ["Ga", 0.0001, 0.8332, 0.549], ["Ga", 0.0001, 0.3332, 0.5487], ["N", 0.0, 0.5, 0.5352], ["N", 0.1667, 0.8333, 0.5352], ["N", 0.0, 0.0, 0.5352], ["N", 0.1667, 0.3333, 0.5352], ["N", 0.3333, 0.6667, 0.5352], ["N", 0.3333, 0.1667, 0.5352], ["N", 0.5, 0.5, 0.5352], ["N", 0.6667, 0.8333, 0.5352], ["N", 0.5, 0.0, 0.5352], ["N", 0.6667, 0.3333, 0.5352], ["N", 0.8333, 0.6667, 0.5352], ["N", 0.8333, 0.1667, 0.5352], ["Ga", 0.0, 0.5, 0.493], ["Ga", 0.1667, 0.8333, 0.493], ["Ga", 0.0, 0.0, 0.493], ["Ga", 0.1667, 0.3333, 0.493], ["Ga", 0.3333, 0.6667, 0.493], ["Ga", 0.3333, 0.1667, 0.493], ["Ga", 0.5, 0.5, 0.493], ["Ga", 0.6667, 0.8333, 0.493], ["Ga", 0.5, 0.0, 0.493], ["Ga", 0.6667, 0.3333, 0.493], ["Ga", 0.8333, 0.6667, 0.493], ["Ga", 0.8333, 0.1667, 0.493], ["N", 0.1667, 0.6667, 0.4792], ["N", 0.3333, 1.0, 0.4792], ["N", 0.1667, 0.1667, 0.4792], ["N", 0.3333, 0.5, 0.4792], ["N", 0.5, 0.8333, 0.4792], ["N", 0.5, 0.3333, 0.4792], ["N", 0.6667, 0.6667, 0.4792], ["N", 0.8333, 1.0, 0.4792], ["N", 0.6667, 0.1667, 0.4792], ["N", 0.8333, 0.5, 0.4792], ["N", 0.0, 0.8333, 0.4792], ["N", 1.0, 0.3333, 0.4792], ["Ga", 0.1667, 0.6667, 0.437], ["Ga", 0.3333, 1.0, 0.437], ["Ga", 0.1667, 0.1667, 0.437], ["Ga", 0.3333, 0.5, 0.437], ["Ga", 0.5, 0.8333, 0.437], ["Ga", 0.5, 0.3333, 0.437], ["Ga", 0.6667, 0.6667, 0.437], ["Ga", 0.8333, 1.0, 0.437], ["Ga", 0.6667, 0.1667, 0.437], ["Ga", 0.8333, 0.5, 0.437], ["Ga", 0.0, 0.8333, 0.437], ["Ga", 1.0, 0.3333, 0.437], ["N", 0.0, 0.5, 0.4232], ["N", 0.1667, 0.8333, 0.4232], ["N", 0.0, 0.0, 0.4232], ["N", 0.1667, 0.3333, 0.4232], ["N", 0.3333, 0.6667, 0.4232], ["N", 0.3333, 0.1667, 0.4232], ["N", 0.5, 0.5, 0.4232], ["N", 0.6667, 0.8333, 0.4232], ["N", 0.5, 0.0, 0.4232], ["N", 0.6667, 0.3333, 0.4232], ["N", 0.8333, 0.6667, 0.4232], ["N", 0.8333, 0.1667, 0.4232], ["Ga", 0.0, 0.5, 0.381], ["Ga", 0.1667, 0.8333, 0.381], ["Ga", 0.0, 0.0, 0.381], ["Ga", 0.1667, 0.3333, 0.381], ["Ga", 0.3333, 0.6667, 0.381], ["Ga", 0.3333, 0.1667, 0.381], ["Ga", 0.5, 0.5, 0.381], ["Ga", 0.6667, 0.8333, 0.381], ["Ga", 0.5, 0.0, 0.381], ["Ga", 0.6667, 0.3333, 0.381], ["Ga", 0.8333, 0.6667, 0.381], ["Ga", 0.8333, 0.1667, 0.381], ["N", 0.1667, 0.6667, 0.3672], ["N", 0.3333, 1.0, 0.3672], ["N", 0.1667, 0.1667, 0.3672], ["N", 0.3333, 0.5, 0.3672], ["N", 0.5, 0.8333, 0.3672], ["N", 0.5, 0.3333, 0.3672], ["N", 0.6667, 0.6667, 0.3672], ["N", 0.8333, 1.0, 0.3672], ["N", 0.6667, 0.1667, 0.3672], ["N", 0.8333, 0.5, 0.3672], ["N", 0.0, 0.8333, 0.3672], ["N", 1.0, 0.3333, 0.3672], ["H", 0.3333, 1.0, 0.3452], ["H", 0.1667, 0.1667, 0.3452], ["H", 0.3333, 0.5, 0.3452], ["H", 0.5, 0.8333, 0.3452], ["H", 0.6667, 0.6667, 0.3452], ["H", 0.6667, 0.1667, 0.3452], ["H", 0.8333, 0.5, 0.3452], ["H", 0.0, 0.8333, 0.3452], ["H", 1.0, 0.3333, 0.3452], ["Ga", 0.9964, 0.4957, 0.0029], ["Ga", 0.1603, 0.8272, 0.9979], ["Ga", 0.0045, 0.0025, 0.0001], ["Ga", 0.166, 0.3391, 0.0019], ["Ga", 0.3373, 0.6653, 0.0011], ["Ga", 0.3353, 0.1638, 0.999], ["Ga", 0.4816, 0.4827, 0.9979], ["Ga", 0.6697, 0.8323, 0.9999], ["Ga", 0.497, 0.9978, 0.0002], ["Ga", 0.6663, 0.3307, 0.0001], ["Ga", 0.8302, 0.6654, 0.9989], ["Ga", 0.834, 0.1623, 0.0026], ["N", 0.1669, 0.6647, 0.013], ["N", 0.3282, 0.9941, 0.0134], ["N", 0.1703, 0.1706, 0.0132], ["N", 0.3307, 0.4992, 0.0156], ["N", 0.5038, 0.8351, 0.0142], ["N", 0.5, 0.3278, 0.0138], ["N", 0.656, 0.6565, 0.0113], ["N", 0.8357, 0.996, 0.0146], ["N", 0.6652, 0.1626, 0.014], ["N", 0.8311, 0.5, 0.014], ["N", 0.9987, 0.8333, 0.0135], ["N", 0.9973, 0.3298, 0.0161], ["Ga", 0.1675, 0.6674, 0.0556], ["Ga", 0.3324, 0.9992, 0.0554], ["Ga", 0.1676, 0.1673, 0.0556], ["Ga", 0.3337, 0.5001, 0.0567], ["Ga", 0.5011, 0.8341, 0.0559], ["Ga", 0.4998, 0.3326, 0.0556], ["Ga", 0.6646, 0.6646, 0.0547], ["Ga", 0.8338, 0.999, 0.0564], ["Ga", 0.666, 0.166, 0.056], ["Ga", 0.8325, 0.5002, 0.056], ["Ga", 0.0002, 0.8334, 0.0555], ["Ga", 0.0001, 0.3329, 0.0572], ["N", 0.0, 0.5, 0.0698], ["N", 0.1667, 0.8333, 0.0698], ["N", 0.0, 0.0, 0.0698], ["N", 0.1667, 0.3333, 0.0698], ["N", 0.3333, 0.6667, 0.0698], ["N", 0.3333, 0.1667, 0.0698], ["N", 0.5, 0.5, 0.0698], ["N", 0.6667, 0.8333, 0.0698], ["N", 0.5, 0.0, 0.0698], ["N", 0.6667, 0.3333, 0.0698], ["N", 0.8333, 0.6667, 0.0698], ["N", 0.8333, 0.1667, 0.0698], ["Ga", 0.0, 0.5, 0.112], ["Ga", 0.1667, 0.8333, 0.112], ["Ga", 0.0, 0.0, 0.112], ["Ga", 0.1667, 0.3333, 0.112], ["Ga", 0.3333, 0.6667, 0.112], ["Ga", 0.3333, 0.1667, 0.112], ["Ga", 0.5, 0.5, 0.112], ["Ga", 0.6667, 0.8333, 0.112], ["Ga", 0.5, 0.0, 0.112], ["Ga", 0.6667, 0.3333, 0.112], ["Ga", 0.8333, 0.6667, 0.112], ["Ga", 0.8333, 0.1667, 0.112], ["N", 0.1667, 0.6667, 0.1258], ["N", 0.3333, 1.0, 0.1258], ["N", 0.1667, 0.1667, 0.1258], ["N", 0.3333, 0.5, 0.1258], ["N", 0.5, 0.8333, 0.1258], ["N", 0.5, 0.3333, 0.1258], ["N", 0.6667, 0.6667, 0.1258], ["N", 0.8333, 1.0, 0.1258], ["N", 0.6667, 0.1667, 0.1258], ["N", 0.8333, 0.5, 0.1258], ["N", 0.0, 0.8333, 0.1258], ["N", 1.0, 0.3333, 0.1258], ["Ga", 0.1667, 0.6667, 0.168], ["Ga", 0.3333, 1.0, 0.168], ["Ga", 0.1667, 0.1667, 0.168], ["Ga", 0.3333, 0.5, 0.168], ["Ga", 0.5, 0.8333, 0.168], ["Ga", 0.5, 0.3333, 0.168], ["Ga", 0.6667, 0.6667, 0.168], ["Ga", 0.8333, 1.0, 0.168], ["Ga", 0.6667, 0.1667, 0.168], ["Ga", 0.8333, 0.5, 0.168], ["Ga", 0.0, 0.8333, 0.168], ["Ga", 1.0, 0.3333, 0.168], ["N", 0.0, 0.5, 0.1818], ["N", 0.1667, 0.8333, 0.1818], ["N", 0.0, 0.0, 0.1818], ["N", 0.1667, 0.3333, 0.1818], ["N", 0.3333, 0.6667, 0.1818], ["N", 0.3333, 0.1667, 0.1818], ["N", 0.5, 0.5, 0.1818], ["N", 0.6667, 0.8333, 0.1818], ["N", 0.5, 0.0, 0.1818], ["N", 0.6667, 0.3333, 0.1818], ["N", 0.8333, 0.6667, 0.1818], ["N", 0.8333, 0.1667, 0.1818], ["Ga", 0.0, 0.5, 0.224], ["Ga", 0.1667, 0.8333, 0.224], ["Ga", 0.0, 0.0, 0.224], ["Ga", 0.1667, 0.3333, 0.224], ["Ga", 0.3333, 0.6667, 0.224], ["Ga", 0.3333, 0.1667, 0.224], ["Ga", 0.5, 0.5, 0.224], ["Ga", 0.6667, 0.8333, 0.224], ["Ga", 0.5, 0.0, 0.224], ["Ga", 0.6667, 0.3333, 0.224], ["Ga", 0.8333, 0.6667, 0.224], ["Ga", 0.8333, 0.1667, 0.224], ["N", 0.1667, 0.6667, 0.2378], ["N", 0.3333, 1.0, 0.2378], ["N", 0.1667, 0.1667, 0.2378], ["N", 0.3333, 0.5, 0.2378], ["N", 0.5, 0.8333, 0.2378], ["N", 0.5, 0.3333, 0.2378], ["N", 0.6667, 0.6667, 0.2378], ["N", 0.8333, 1.0, 0.2378], ["N", 0.6667, 0.1667, 0.2378], ["N", 0.8333, 0.5, 0.2378], ["N", 0.0, 0.8333, 0.2378], ["N", 1.0, 0.3333, 0.2378], ["H", 0.3333, 1.0, 0.2598], ["H", 0.1667, 0.1667, 0.2598], ["H", 0.3333, 0.5, 0.2598], ["H", 0.5, 0.8333, 0.2598], ["H", 0.6667, 0.6667, 0.2598], ["H", 0.6667, 0.1667, 0.2598], ["H", 0.8333, 0.5, 0.2598], ["H", 0.0, 0.8333, 0.2598], ["H", 1.0, 0.3333, 0.2598], ["O", 0.8447, 0.7403, 0.7276], ["B", 0.2943, 0.0427, 0.7279], ["O", 0.548, 0.77, 0.9029], ["O", 0.4228, 0.0499, 0.7287], ["O", 0.8508, 0.1655, 0.9627], ["Hf", 0.6691, 0.1133, 0.8755], ["B", 0.9353, 0.0764, 0.7544], ["O", 0.8622, 0.0417, 0.6803], ["O", 0.1993, 0.6569, 0.854], ["O", 0.1212, 0.8373, 0.8032], ["B", 0.8879, 0.4621, 0.8903], ["B", 0.4202, 0.4216, 0.7511], ["Hf", 0.2311, 0.2353, 0.9423], ["O", 0.2806, 0.4947, 0.8911], ["O", 0.8819, 0.1964, 0.8626], ["B", 0.808, 0.7766, 0.7021], ["B", 0.3029, 0.6823, 0.7105], ["O", 0.2195, 0.5513, 0.6986], ["B", 0.0544, 0.4019, 0.9496], ["O", 0.4634, 0.2753, 0.8646], ["Hf", 0.7027, 0.7548, 0.8791], ["O", 0.5101, 0.5211, 0.6444], ["O", 0.3492, 0.2711, 0.906], ["O", 0.9686, 0.2884, 0.6906], ["O", 0.9382, 0.1744, 0.7357], ["O", 0.9935, 0.0107, 0.643], ["O", 0.1888, 0.3308, 0.643], ["O", 0.8775, 0.792, 0.7779], ["O", 0.3434, 0.7867, 0.7829], ["O", 0.5431, 0.1748, 0.6865], ["B", 0.2226, 0.4254, 0.7729], ["O", 0.9791, 0.4528, 0.9637], ["O", 0.3171, 0.2038, 0.6435], ["O", 0.9728, 0.6022, 0.8356], ["O", 0.141, 0.3597, 0.9609], ["O", 0.5167, 0.454, 0.7722], ["O", 0.6961, 0.876, 0.9597], ["Hf", 0.1341, 0.4646, 0.6633], ["O", 0.5815, 0.1213, 0.8381], ["B", 0.03, 0.4865, 0.7563], ["B", 0.4739, 0.6114, 0.8236], ["O", 0.0512, 0.1747, 0.9114], ["O", 0.4291, 0.3514, 0.7278], ["O", 0.4445, 0.7479, 0.7024], ["B", 0.5688, 0.1695, 0.6573], ["O", 0.4702, 0.9718, 0.9602], ["Hf", 0.4165, 0.428, 0.8699], ["O", 0.7703, 0.3292, 0.8944], ["O", 0.2285, 0.0761, 0.8171], ["O", 0.1406, 0.918, 0.9089], ["B", 0.8558, 0.8176, 0.7516], ["B", 0.2285, 0.9537, 0.8166], ["O", 0.8787, 0.6457, 0.6425], ["B", 0.8587, 0.0641, 0.8535], ["Hf", 0.1234, 0.1716, 0.8152], ["Hf", 0.5106, 0.6712, 0.6652], ["O", 0.009, 0.3775, 0.9215], ["O", 0.4571, 0.1209, 0.9025], ["B", 0.4263, 0.2164, 0.891], ["O", 0.3187, 0.4602, 0.7508], ["B", 0.3347, 0.2671, 0.7073], ["O", 0.3007, 0.1118, 0.9591], ["O", 0.911, 0.579, 0.9042], ["B", 0.9183, 0.965, 0.6669], ["Hf", 0.9724, 0.7556, 0.9277], ["O", 0.7183, 0.0814, 0.9171], ["B", 0.0594, 0.5837, 0.8523], ["Hf", 0.7912, 0.2786, 0.9378], ["Hf", 0.8869, 0.6947, 0.814], ["Hf", 0.1823, 0.7832, 0.7639], ["B", 0.9565, 0.2876, 0.7214], ["O", 0.2994, 0.3253, 0.6849], ["O", 0.9926, 0.4658, 0.8717], ["O", 0.67, 0.7461, 0.6992], ["Hf", 0.3621, 0.7146, 0.8799], ["O", 0.0093, 0.1006, 0.7778], ["O", 0.0172, 0.5347, 0.6441], ["O", 0.0105, 0.5942, 0.7637], ["O", 0.6417, 0.2948, 0.6438], ["O", 0.8097, 0.7523, 0.845], ["O", 0.2272, 0.3542, 0.7956], ["B", 0.5752, 0.4878, 0.7987], ["O", 0.3366, 0.8045, 0.9155], ["O", 0.9475, 0.05, 0.837], ["O", 0.2687, 0.1266, 0.7097], ["O", 0.6362, 0.8248, 0.6427], ["O", 0.8911, 0.2173, 0.6444], ["O", 0.8484, 0.6867, 0.9604], ["O", 0.8501, 0.8476, 0.911], ["O", 0.6272, 0.0519, 0.7143], ["O", 0.5973, 0.555, 0.8871], ["O", 0.2493, 0.7394, 0.7272], ["O", 0.5172, 0.0399, 0.645], ["Hf", 0.6302, 0.8841, 0.724], ["O", 0.3859, 0.6628, 0.9635], ["B", 0.8982, 0.1727, 0.6708], ["O", 0.9602, 0.4016, 0.7328], ["B", 0.4597, 0.999, 0.8421], ["O", 0.8361, 0.9369, 0.7445], ["O", 0.7075, 0.5248, 0.8036], ["O", 0.3372, 0.9445, 0.8279], ["O", 0.1959, 0.2963, 0.8529], ["O", 0.0251, 0.046, 0.9603], ["B", 0.5301, 0.0935, 0.7092], ["B", 0.2731, 0.2813, 0.6565], ["B", 0.0078, 0.6647, 0.6454], ["O", 0.5514, 0.8186, 0.7611], ["O", 0.3174, 0.6229, 0.6449], ["O", 0.4937, 0.4951, 0.8227], ["O", 0.4577, 0.667, 0.7996], ["O", 0.7327, 0.9609, 0.8642], ["O", 0.1422, 0.8118, 0.9579], ["O", 0.4754, 0.6531, 0.8513], ["B", 0.4485, 0.761, 0.7815], ["O", 0.3808, 0.3798, 0.9657], ["O", 0.1313, 0.7847, 0.6437], ["Hf", 0.0841, 0.3286, 0.8833], ["O", 0.4722, 0.9212, 0.8647], ["Hf", 0.5049, 0.8239, 0.9415], ["Hf", 0.8687, 0.0208, 0.9347], ["Hf", 0.3063, 0.9638, 0.9316], ["O", 0.9037, 0.8513, 0.6819], ["O", 0.6695, 0.311, 0.9611], ["O", 0.1909, 0.9491, 0.7448], ["O", 0.1235, 0.4649, 0.7714]]}, "structure_after_r2scan": {"lattice_angstrom": [[9.567, 5.524, 0.0], [-9.567, 5.524, 0.0], [0.0, 0.0, 46.377]], "sites_fractional": [["Ga", 0.9992, 0.5014, 0.6026], ["Ga", 0.1686, 0.836, 0.6053], ["Ga", 0.9988, 0.9991, 0.6046], ["Ga", 0.1713, 0.3318, 0.6023], ["Ga", 0.3331, 0.6651, 0.6047], ["Ga", 0.3324, 0.1718, 0.6054], ["Ga", 0.5046, 0.5011, 0.6059], ["Ga", 0.6662, 0.8351, 0.6039], ["Ga", 0.5042, 0.0071, 0.6065], ["Ga", 0.6657, 0.33, 0.6051], ["Ga", 0.8368, 0.6663, 0.6052], ["Ga", 0.8366, 0.1683, 0.6058], ["N", 0.1687, 0.6677, 0.5906], ["N", 0.3338, 0.004, 0.5926], ["N", 0.164, 0.1641, 0.5901], ["N", 0.3373, 0.5008, 0.5907], ["N", 0.4968, 0.8356, 0.5918], ["N", 0.5008, 0.3347, 0.5911], ["N", 0.6714, 0.6687, 0.5916], ["N", 0.8331, 0.0018, 0.5912], ["N", 0.6725, 0.1671, 0.5907], ["N", 0.8315, 0.4967, 0.5906], ["N", 0.0014, 0.8349, 0.5909], ["N", 0.0043, 0.3361, 0.5916], ["Ga", 0.1676, 0.6674, 0.5488], ["Ga", 0.3335, 0.0007, 0.5498], ["Ga", 0.1665, 0.1657, 0.5485], ["Ga", 0.3347, 0.5006, 0.5489], ["Ga", 0.4992, 0.8342, 0.5495], ["Ga", 0.5001, 0.3338, 0.5493], ["Ga", 0.6675, 0.6666, 0.5494], ["Ga", 0.8334, 0.0006, 0.5491], ["Ga", 0.6675, 0.1666, 0.5492], ["Ga", 0.8322, 0.4992, 0.5488], ["Ga", 0.0001, 0.8335, 0.5491], ["Ga", 0.0001, 0.3334, 0.5489], ["N", 0.0, 0.5, 0.5352], ["N", 0.1667, 0.8333, 0.5352], ["N", 0.0, 0.0, 0.5352], ["N", 0.1667, 0.3333, 0.5352], ["N", 0.3333, 0.6667, 0.5352], ["N", 0.3333, 0.1667, 0.5352], ["N", 0.5, 0.5, 0.5352], ["N", 0.6667, 0.8333, 0.5352], ["N", 0.5, 0.0, 0.5352], ["N", 0.6667, 0.3333, 0.5352], ["N", 0.8333, 0.6667, 0.5352], ["N", 0.8333, 0.1667, 0.5352], ["Ga", 0.0, 0.5, 0.493], ["Ga", 0.1667, 0.8333, 0.493], ["Ga", 0.0, 0.0, 0.493], ["Ga", 0.1667, 0.3333, 0.493], ["Ga", 0.3333, 0.6667, 0.493], ["Ga", 0.3333, 0.1667, 0.493], ["Ga", 0.5, 0.5, 0.493], ["Ga", 0.6667, 0.8333, 0.493], ["Ga", 0.5, 0.0, 0.493], ["Ga", 0.6667, 0.3333, 0.493], ["Ga", 0.8333, 0.6667, 0.493], ["Ga", 0.8333, 0.1667, 0.493], ["N", 0.1667, 0.6667, 0.4792], ["N", 0.3333, 1.0, 0.4792], ["N", 0.1667, 0.1667, 0.4792], ["N", 0.3333, 0.5, 0.4792], ["N", 0.5, 0.8333, 0.4792], ["N", 0.5, 0.3333, 0.4792], ["N", 0.6667, 0.6667, 0.4792], ["N", 0.8333, 1.0, 0.4792], ["N", 0.6667, 0.1667, 0.4792], ["N", 0.8333, 0.5, 0.4792], ["N", 0.0, 0.8333, 0.4792], ["N", 1.0, 0.3333, 0.4792], ["Ga", 0.1667, 0.6667, 0.437], ["Ga", 0.3333, 1.0, 0.437], ["Ga", 0.1667, 0.1667, 0.437], ["Ga", 0.3333, 0.5, 0.437], ["Ga", 0.5, 0.8333, 0.437], ["Ga", 0.5, 0.3333, 0.437], ["Ga", 0.6667, 0.6667, 0.437], ["Ga", 0.8333, 1.0, 0.437], ["Ga", 0.6667, 0.1667, 0.437], ["Ga", 0.8333, 0.5, 0.437], ["Ga", 0.0, 0.8333, 0.437], ["Ga", 1.0, 0.3333, 0.437], ["N", 0.0, 0.5, 0.4232], ["N", 0.1667, 0.8333, 0.4232], ["N", 0.0, 0.0, 0.4232], ["N", 0.1667, 0.3333, 0.4232], ["N", 0.3333, 0.6667, 0.4232], ["N", 0.3333, 0.1667, 0.4232], ["N", 0.5, 0.5, 0.4232], ["N", 0.6667, 0.8333, 0.4232], ["N", 0.5, 0.0, 0.4232], ["N", 0.6667, 0.3333, 0.4232], ["N", 0.8333, 0.6667, 0.4232], ["N", 0.8333, 0.1667, 0.4232], ["Ga", 0.0, 0.5, 0.381], ["Ga", 0.1667, 0.8333, 0.381], ["Ga", 0.0, 0.0, 0.381], ["Ga", 0.1667, 0.3333, 0.381], ["Ga", 0.3333, 0.6667, 0.381], ["Ga", 0.3333, 0.1667, 0.381], ["Ga", 0.5, 0.5, 0.381], ["Ga", 0.6667, 0.8333, 0.381], ["Ga", 0.5, 0.0, 0.381], ["Ga", 0.6667, 0.3333, 0.381], ["Ga", 0.8333, 0.6667, 0.381], ["Ga", 0.8333, 0.1667, 0.381], ["N", 0.1667, 0.6667, 0.3672], ["N", 0.3333, 1.0, 0.3672], ["N", 0.1667, 0.1667, 0.3672], ["N", 0.3333, 0.5, 0.3672], ["N", 0.5, 0.8333, 0.3672], ["N", 0.5, 0.3333, 0.3672], ["N", 0.6667, 0.6667, 0.3672], ["N", 0.8333, 1.0, 0.3672], ["N", 0.6667, 0.1667, 0.3672], ["N", 0.8333, 0.5, 0.3672], ["N", 0.0, 0.8333, 0.3672], ["N", 1.0, 0.3333, 0.3672], ["H", 0.3333, 1.0, 0.3452], ["H", 0.1667, 0.1667, 0.3452], ["H", 0.3333, 0.5, 0.3452], ["H", 0.5, 0.8333, 0.3452], ["H", 0.6667, 0.6667, 0.3452], ["H", 0.6667, 0.1667, 0.3452], ["H", 0.8333, 0.5, 0.3452], ["H", 0.0, 0.8333, 0.3452], ["H", 1.0, 0.3333, 0.3452], ["Ga", 0.9968, 0.4975, 0.0031], ["Ga", 0.1604, 0.8288, 0.9979], ["Ga", 0.004, 0.0041, 0.0002], ["Ga", 0.166, 0.3407, 0.0021], ["Ga", 0.3378, 0.6672, 0.0008], ["Ga", 0.3343, 0.1648, 0.9989], ["Ga", 0.4827, 0.4851, 0.9979], ["Ga", 0.6694, 0.8347, 0.9995], ["Ga", 0.4965, 0.9992, 0.0001], ["Ga", 0.6665, 0.3324, 0.0003], ["Ga", 0.8304, 0.6673, 0.9989], ["Ga", 0.8337, 0.1642, 0.0024], ["N", 0.1675, 0.6664, 0.0129], ["N", 0.328, 0.9955, 0.0133], ["N", 0.1701, 0.1723, 0.0132], ["N", 0.3312, 0.5012, 0.0155], ["N", 0.504, 0.8367, 0.0141], ["N", 0.4996, 0.3289, 0.0137], ["N", 0.6565, 0.6591, 0.0112], ["N", 0.8355, 0.998, 0.0145], ["N", 0.6651, 0.1638, 0.0139], ["N", 0.8315, 0.5017, 0.014], ["N", 0.999, 0.835, 0.0134], ["N", 0.9973, 0.3313, 0.0161], ["Ga", 0.1677, 0.6677, 0.0556], ["Ga", 0.3323, 0.9993, 0.0554], ["Ga", 0.1676, 0.1675, 0.0557], ["Ga", 0.3337, 0.5004, 0.0566], ["Ga", 0.5011, 0.8343, 0.0559], ["Ga", 0.4997, 0.3327, 0.0556], ["Ga", 0.6645, 0.665, 0.0546], ["Ga", 0.8336, 0.9992, 0.0562], ["Ga", 0.6659, 0.1661, 0.056], ["Ga", 0.8324, 0.5004, 0.056], ["Ga", 0.0002, 0.8336, 0.0555], ["Ga", 0.9999, 0.3329, 0.0572], ["N", 0.0, 0.5, 0.0698], ["N", 0.1667, 0.8333, 0.0698], ["N", 0.0, 0.0, 0.0698], ["N", 0.1667, 0.3333, 0.0698], ["N", 0.3333, 0.6667, 0.0698], ["N", 0.3333, 0.1667, 0.0698], ["N", 0.5, 0.5, 0.0698], ["N", 0.6667, 0.8333, 0.0698], ["N", 0.5, 0.0, 0.0698], ["N", 0.6667, 0.3333, 0.0698], ["N", 0.8333, 0.6667, 0.0698], ["N", 0.8333, 0.1667, 0.0698], ["Ga", 0.0, 0.5, 0.112], ["Ga", 0.1667, 0.8333, 0.112], ["Ga", 0.0, 0.0, 0.112], ["Ga", 0.1667, 0.3333, 0.112], ["Ga", 0.3333, 0.6667, 0.112], ["Ga", 0.3333, 0.1667, 0.112], ["Ga", 0.5, 0.5, 0.112], ["Ga", 0.6667, 0.8333, 0.112], ["Ga", 0.5, 0.0, 0.112], ["Ga", 0.6667, 0.3333, 0.112], ["Ga", 0.8333, 0.6667, 0.112], ["Ga", 0.8333, 0.1667, 0.112], ["N", 0.1667, 0.6667, 0.1258], ["N", 0.3333, 1.0, 0.1258], ["N", 0.1667, 0.1667, 0.1258], ["N", 0.3333, 0.5, 0.1258], ["N", 0.5, 0.8333, 0.1258], ["N", 0.5, 0.3333, 0.1258], ["N", 0.6667, 0.6667, 0.1258], ["N", 0.8333, 1.0, 0.1258], ["N", 0.6667, 0.1667, 0.1258], ["N", 0.8333, 0.5, 0.1258], ["N", 0.0, 0.8333, 0.1258], ["N", 1.0, 0.3333, 0.1258], ["Ga", 0.1667, 0.6667, 0.168], ["Ga", 0.3333, 1.0, 0.168], ["Ga", 0.1667, 0.1667, 0.168], ["Ga", 0.3333, 0.5, 0.168], ["Ga", 0.5, 0.8333, 0.168], ["Ga", 0.5, 0.3333, 0.168], ["Ga", 0.6667, 0.6667, 0.168], ["Ga", 0.8333, 1.0, 0.168], ["Ga", 0.6667, 0.1667, 0.168], ["Ga", 0.8333, 0.5, 0.168], ["Ga", 0.0, 0.8333, 0.168], ["Ga", 1.0, 0.3333, 0.168], ["N", 0.0, 0.5, 0.1818], ["N", 0.1667, 0.8333, 0.1818], ["N", 0.0, 0.0, 0.1818], ["N", 0.1667, 0.3333, 0.1818], ["N", 0.3333, 0.6667, 0.1818], ["N", 0.3333, 0.1667, 0.1818], ["N", 0.5, 0.5, 0.1818], ["N", 0.6667, 0.8333, 0.1818], ["N", 0.5, 0.0, 0.1818], ["N", 0.6667, 0.3333, 0.1818], ["N", 0.8333, 0.6667, 0.1818], ["N", 0.8333, 0.1667, 0.1818], ["Ga", 0.0, 0.5, 0.224], ["Ga", 0.1667, 0.8333, 0.224], ["Ga", 0.0, 0.0, 0.224], ["Ga", 0.1667, 0.3333, 0.224], ["Ga", 0.3333, 0.6667, 0.224], ["Ga", 0.3333, 0.1667, 0.224], ["Ga", 0.5, 0.5, 0.224], ["Ga", 0.6667, 0.8333, 0.224], ["Ga", 0.5, 0.0, 0.224], ["Ga", 0.6667, 0.3333, 0.224], ["Ga", 0.8333, 0.6667, 0.224], ["Ga", 0.8333, 0.1667, 0.224], ["N", 0.1667, 0.6667, 0.2378], ["N", 0.3333, 1.0, 0.2378], ["N", 0.1667, 0.1667, 0.2378], ["N", 0.3333, 0.5, 0.2378], ["N", 0.5, 0.8333, 0.2378], ["N", 0.5, 0.3333, 0.2378], ["N", 0.6667, 0.6667, 0.2378], ["N", 0.8333, 1.0, 0.2378], ["N", 0.6667, 0.1667, 0.2378], ["N", 0.8333, 0.5, 0.2378], ["N", 0.0, 0.8333, 0.2378], ["N", 1.0, 0.3333, 0.2378], ["H", 0.3333, 1.0, 0.2598], ["H", 0.1667, 0.1667, 0.2598], ["H", 0.3333, 0.5, 0.2598], ["H", 0.5, 0.8333, 0.2598], ["H", 0.6667, 0.6667, 0.2598], ["H", 0.6667, 0.1667, 0.2598], ["H", 0.8333, 0.5, 0.2598], ["H", 0.0, 0.8333, 0.2598], ["H", 1.0, 0.3333, 0.2598], ["O", 0.8533, 0.7542, 0.729], ["B", 0.3041, 0.0511, 0.7311], ["O", 0.5513, 0.7802, 0.9017], ["O", 0.4368, 0.0689, 0.7298], ["O", 0.8503, 0.17, 0.9624], ["Hf", 0.683, 0.1237, 0.8744], ["B", 0.9355, 0.0945, 0.7527], ["O", 0.8646, 0.0476, 0.6816], ["O", 0.2002, 0.6738, 0.854], ["O", 0.1306, 0.8456, 0.8054], ["B", 0.8925, 0.4683, 0.8898], ["B", 0.4296, 0.4292, 0.7509], ["Hf", 0.2332, 0.2418, 0.9421], ["O", 0.2841, 0.5069, 0.8888], ["O", 0.8927, 0.2039, 0.8613], ["B", 0.8154, 0.7865, 0.7032], ["B", 0.3193, 0.6978, 0.7118], ["O", 0.2295, 0.5679, 0.6997], ["B", 0.0565, 0.4066, 0.9495], ["O", 0.4567, 0.2813, 0.864], ["Hf", 0.7067, 0.7645, 0.8788], ["O", 0.5092, 0.5245, 0.6451], ["O", 0.3459, 0.2853, 0.9053], ["O", 0.9678, 0.2954, 0.6905], ["O", 0.903, 0.1794, 0.7362], ["O", 0.9932, 0.0187, 0.6433], ["O", 0.1867, 0.3356, 0.6439], ["O", 0.8928, 0.8185, 0.779], ["O", 0.3587, 0.7784, 0.788], ["O", 0.5274, 0.1837, 0.6852], ["B", 0.2357, 0.4445, 0.7718], ["O", 0.98, 0.456, 0.9638], ["O", 0.3147, 0.2076, 0.6435], ["O", 0.9704, 0.6074, 0.8358], ["O", 0.1406, 0.3617, 0.9612], ["O", 0.5226, 0.4488, 0.772], ["O", 0.6944, 0.8811, 0.9595], ["Hf", 0.1451, 0.4785, 0.6646], ["O", 0.5943, 0.1414, 0.8383], ["B", 0.0368, 0.5007, 0.7545], ["B", 0.5004, 0.6351, 0.8215], ["O", 0.0507, 0.1811, 0.9114], ["O", 0.4287, 0.3551, 0.7275], ["O", 0.4574, 0.7622, 0.7021], ["B", 0.5632, 0.1779, 0.6566], ["O", 0.469, 0.9746, 0.9601], ["Hf", 0.4159, 0.4386, 0.8675], ["O", 0.7763, 0.3347, 0.8938], ["O", 0.2289, 0.0893, 0.8157], ["O", 0.1375, 0.9247, 0.9096], ["B", 0.8681, 0.8368, 0.7523], ["B", 0.2354, 0.9704, 0.8167], ["O", 0.8808, 0.6483, 0.6427], ["B", 0.8646, 0.0725, 0.8502], ["Hf", 0.1288, 0.1893, 0.8125], ["Hf", 0.5198, 0.6792, 0.6659], ["O", 0.0144, 0.3863, 0.9213], ["O", 0.444, 0.1285, 0.9031], ["B", 0.4183, 0.2248, 0.8906], ["O", 0.339, 0.4818, 0.7511], ["B", 0.3296, 0.2649, 0.7085], ["O", 0.2981, 0.1154, 0.9591], ["O", 0.9133, 0.5831, 0.9042], ["B", 0.9212, 0.9717, 0.6676], ["Hf", 0.9719, 0.7591, 0.9279], ["O", 0.7178, 0.0869, 0.9165], ["B", 0.061, 0.5941, 0.8522], ["Hf", 0.7944, 0.2855, 0.9377], ["Hf", 0.8969, 0.7119, 0.8141], ["Hf", 0.2046, 0.7898, 0.7677], ["B", 0.9451, 0.2977, 0.7207], ["O", 0.288, 0.3175, 0.6859], ["O", 0.9984, 0.4745, 0.8714], ["O", 0.6776, 0.7554, 0.7], ["Hf", 0.3679, 0.7292, 0.8779], ["O", 0.0303, 0.1349, 0.7729], ["O", 0.0223, 0.539, 0.6449], ["O", 0.0238, 0.61, 0.7639], ["O", 0.6426, 0.3028, 0.6434], ["O", 0.8201, 0.7663, 0.8455], ["O", 0.2393, 0.3804, 0.796], ["B", 0.5859, 0.499, 0.7976], ["O", 0.3394, 0.8134, 0.9141], ["O", 0.944, 0.0618, 0.8305], ["O", 0.2633, 0.1256, 0.7134], ["O", 0.6441, 0.8308, 0.643], ["O", 0.8773, 0.2122, 0.6448], ["O", 0.8472, 0.6886, 0.9605], ["O", 0.849, 0.8504, 0.9113], ["O", 0.6303, 0.0676, 0.7089], ["O", 0.5959, 0.564, 0.885], ["O", 0.2752, 0.755, 0.7309], ["O", 0.5132, 0.0475, 0.6447], ["Hf", 0.6457, 0.91, 0.7219], ["O", 0.385, 0.6684, 0.963], ["B", 0.8951, 0.177, 0.6711], ["O", 0.9597, 0.4178, 0.7314], ["B", 0.471, 0.0199, 0.8417], ["O", 0.8458, 0.9526, 0.7442], ["O", 0.72, 0.5441, 0.8022], ["O", 0.3506, 0.9706, 0.8271], ["O", 0.1932, 0.3008, 0.8517], ["O", 0.0211, 0.0464, 0.9605], ["B", 0.5303, 0.1077, 0.7075], ["B", 0.2678, 0.2811, 0.6571], ["B", 0.0104, 0.6689, 0.6458], ["O", 0.5635, 0.8612, 0.759], ["O", 0.3238, 0.6311, 0.6454], ["O", 0.5055, 0.5107, 0.8214], ["O", 0.5298, 0.7113, 0.7973], ["O", 0.7422, 0.9698, 0.8625], ["O", 0.1413, 0.8138, 0.9579], ["O", 0.4768, 0.6674, 0.8485], ["B", 0.4803, 0.7855, 0.7817], ["O", 0.3822, 0.3841, 0.9657], ["O", 0.1335, 0.789, 0.6438], ["Hf", 0.0879, 0.3369, 0.8829], ["O", 0.4805, 0.9379, 0.864], ["Hf", 0.5041, 0.8287, 0.9407], ["Hf", 0.8702, 0.0257, 0.9343], ["Hf", 0.3053, 0.9683, 0.9312], ["O", 0.9108, 0.8606, 0.6828], ["O", 0.6724, 0.3147, 0.9612], ["O", 0.2124, 0.9574, 0.7499], ["O", 0.1314, 0.4738, 0.7674]]}, "definitions": "The barrier for holes is the channel's valence edge less the insulator's, and that for electrons is the insulator's conduction edge less the channel's. By our own rule, the glass's valence edge passes over one filled level for every 20 anions, which in oxides usually puts it 0.2 to 0.7 eV under the highest, and with nitrogen can put it further. Its conduction edge passes over up to as many empty levels that are spread over fewer than ten atoms.", "run_times": ["r²SCAN and HSE06 on the channel's crystal (4 atoms): 11 s on 16 vCPUs (Intel Xeon).", "melt, quench and vibrations of the glass with PET-MAD, 6 runs (116 atoms): 936 to 1,379 s each on 4 vCPUs (Intel Xeon).", "r²SCAN relaxation of the glass in the DFT code, 6 runs (116 atoms): 225 to 926 s each on 16 vCPUs (AMD EPYC).", "levels of the glass in the DFT code, once with HSE06 and twice with dielectric-dependent PBE0, 6 runs (116 atoms): 407 to 708 s each on 16 vCPUs (AMD EPYC, Intel Xeon).", "melt and quench of the insulator on the channel with PET-MAD, 10 runs (293 atoms): 593 to 2,355 s each on 16 vCPUs (AMD EPYC, Intel Xeon).", "r²SCAN relaxation of the stack in the DFT code, 10 runs (383 atoms): 440 to 1,163 s each on 16 vCPUs (AMD EPYC, Intel Xeon)."]}